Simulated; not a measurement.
{"material": "amorphous Si₉₂Mg₈ oxide", "family": "silicate glasses and oxynitrides", "design": {"base": "Si", "second": "Mg", "second_percent": 8, "third": null, "third_percent": 0, "fourth": null, "fourth_percent": 0, "nitrogen": 0}, "nominal_atomic_percent": {"Mg": 2.74, "O": 65.75, "Si": 31.51}, "method": "One cell of this glass, which learned potentials quenched from the melt and DFT then relaxed. One cell's values scatter about the glass's. Springs kept the hot anions from pairing. So fast a quench leaves more disorder than a real glass has, and the composition may really crystallise or unmix. VASP then calculated the cells in r²SCAN+rVV10 at one k-point, without spin. A learned potential proposes how the ions follow a strain or a field, and directions in which it slides are pinned. That can leave one cell's modulus a fifth too high. The moduli are Voigt's averages, an upper bound. Neighbours are counted within 1.32 times the cation's usual distance to its three nearest anions, and their means are over the cations. The mean bond length averages each kind of bond's median. The formation energy is from the elements' crystals and molecules, with no correction. The electrons' responses are plain r²SCAN's. The spectrum is of independent electrons on a finer mesh, with the empty bands raised by HSE06's shift. Tauc's line is fitted where α is 30,000 to 200,000 per cm, and no gap is given where it ends well below the cells' lowest transitions. The index is at 633 nm, from ε∞ in a finite field, with that spectrum's dispersion.", "check_against_measurements": {"summary": "Against measurements on dense films and bulk glasses of oxides and oxynitrides, this method's mean error, and its root-mean-square error in a change, were: density 1% low and 5% (45 cases); Young's modulus 18% low and 21% (29 cases); index 1% high and 3% (34 cases); dielectric constant κ 3% low and 37% (76 cases); Tauc gap 13% low and 23% (31 cases, and 1 with no value). Over amorphous materials of all sorts, they were 1% high and 2% for 50 bond lengths, and 1% high and 13% for 53 coordination numbers. No formation energy or thermal conductivity was compared.", "properties": {"density": {"bar": "met", "least_change_taken_as_resolved": "12%"}, "Young's modulus": {"bar": "missed, with an error in a change of 21% (23% among films), against a bar of 11% and 64% for predicting no change", "least_change_taken_as_resolved": "26%"}, "refractive index": {"bar": "missed, with an error in a change of 4.1% among films, against a bar of 3.5% and 19% for predicting no change", "least_change_taken_as_resolved": "7%"}, "dielectric constant κ": {"bar": "missed, with an error in a change of 37% (45% among films), against a bar of 15% and 90% for predicting no change", "least_change_taken_as_resolved": "57%"}, "Tauc gap": {"bar": "missed, with an error in a change of 23%, against a bar of 9% and 39% for predicting no change", "least_change_taken_as_resolved": "26%"}, "mean bond length": {"bar": "missed, with an error in a change of 2.7% among films, against a bar of 2% and 22% for predicting no change", "least_change_taken_as_resolved": "4%"}, "mean coordination number": {"bar": "missed, with an error in a change of 13% (15% among films), against a bar of 10% and 69% for predicting no change", "least_change_taken_as_resolved": "17%"}}}, "atoms_in_the_cell": {"Mg": 2, "O": 66, "Si": 32}, "density_g_per_cm3": 2.125, "youngs_modulus_gpa": 50.43, "mean_coordination": 3.971, "mean_bond_length_angstrom": 1.634, "formation_energy_ev_per_atom": -2.933, "bulk_modulus_gpa": 25.483, "shear_modulus_gpa": 21.548, "failures": [], "structure_from_the_learned_potential": {"cubic_cell_side_angstrom": 11.63, "positions_angstrom": {"Mg": [[7.281, 1.858, 8.69], [2.257, 2.524, 2.908]], "O": [[1.697, 10.597, 2.837], [3.682, 11.152, 4.371], [0.994, 2.793, 1.086], [7.265, 7.029, 3.351], [2.914, 1.816, 8.334], [2.692, 9.903, 7.776], [6.928, 10.926, 2.285], [8.585, 2.8, 7.738], [8.14, 1.165, 3.655], [1.351, 4.307, 5.384], [5.759, 5.11, 4.303], [5.066, 10.111, 9.179], [11.255, 4.277, 11.04], [9.264, 8.41, 2.656], [10.497, 1.756, 11.291], [3.384, 5.986, 5.817], [0.331, 8.745, 10.076], [8.791, 11.515, 0.533], [3.507, 3.755, 4.174], [8.203, 3.707, 3.111], [4.238, 6.407, 0.223], [7.73, 7.382, 0.704], [4.437, 7.973, 7.55], [6.21, 11.564, 4.787], [8.524, 6.804, 9.811], [4.979, 10.369, 6.62], [10.553, 10.971, 10.32], [0.886, 3.461, 8.879], [8.404, 0.91, 9.812], [10.761, 4.6, 3.875], [5.373, 7.572, 5.175], [4.355, 1.267, 6.167], [0.531, 8.647, 6.882], [4.737, 6.958, 2.734], [0.761, 6.131, 9.43], [11.421, 6.333, 5.833], [0.051, 9.913, 0.848], [2.744, 7.759, 10.202], [9.691, 8.657, 11.272], [8.412, 10.24, 4.396], [2.814, 3.417, 10.689], [3.314, 1.928, 1.395], [10.204, 3.417, 1.631], [0.805, 6.897, 0.255], [10.245, 4.948, 8.728], [7.132, 1.754, 1.32], [5.532, 2.335, 8.288], [2.391, 5.971, 2.139], [1.638, 1.296, 4.132], [0.686, 8.109, 2.656], [10.024, 8.441, 5.253], [8.437, 5.478, 7.352], [4.899, 8.953, 11.444], [2.821, 8.468, 5.574], [7.235, 9.042, 10.3], [4.624, 4.455, 1.987], [3.656, 3.673, 6.807], [10.513, 3.93, 6.324], [5.888, 2.62, 3.451], [1.393, 10.684, 5.517], [9.298, 5.855, 2.122], [6.217, 11.249, 11.387], [2.761, 8.351, 1.123], [10.871, 10.189, 3.416], [10.039, 7.549, 7.757], [1.685, 1.354, 10.631]], "Si": [[5.002, 3.941, 3.486], [1.603, 7.308, 1.61], [8.282, 7.994, 10.933], [0.073, 4.676, 9.563], [0.426, 9.734, 2.411], [8.37, 7.169, 2.186], [4.298, 9.592, 7.851], [2.088, 2.499, 9.503], [9.637, 9.309, 3.948], [11.44, 4.803, 5.331], [11.137, 3.0, 0.416], [2.074, 11.419, 4.209], [4.005, 7.469, 6.05], [9.238, 6.362, 8.455], [2.357, 2.289, 0.215], [7.378, 2.333, 2.836], [3.995, 5.92, 1.741], [7.417, 11.339, 3.786], [10.98, 9.612, 11.048], [9.336, 4.08, 7.397], [1.162, 7.4, 10.37], [5.808, 6.69, 3.91], [2.956, 4.444, 5.609], [5.873, 9.891, 10.569], [7.242, 0.15, 0.924], [4.777, 11.506, 5.487], [9.62, 4.405, 2.733], [3.709, 7.913, 11.505], [10.924, 7.762, 6.393], [1.852, 9.463, 6.44], [4.219, 2.261, 7.44], [9.527, 0.516, 10.825]]}}, "structure_relaxed_by_dft": {"cubic_cell_side_angstrom": 11.611, "positions_angstrom": {"Mg": [[7.265, 1.866, 8.694], [2.258, 2.532, 2.891]], "O": [[1.706, 10.574, 2.823], [3.686, 11.13, 4.354], [1.002, 2.807, 1.085], [7.253, 7.022, 3.343], [2.903, 1.794, 8.319], [2.674, 9.897, 7.78], [6.92, 10.916, 2.3], [8.567, 2.782, 7.724], [8.14, 1.173, 3.668], [1.346, 4.3, 5.365], [5.755, 5.102, 4.309], [5.051, 10.107, 9.177], [11.231, 4.273, 11.017], [9.244, 8.415, 2.637], [10.493, 1.746, 11.29], [3.374, 5.981, 5.813], [0.343, 8.734, 10.037], [8.791, 11.484, 0.556], [3.503, 3.748, 4.172], [8.184, 3.719, 3.108], [4.244, 6.379, 0.22], [7.702, 7.383, 0.694], [4.424, 7.963, 7.556], [6.214, 11.555, 4.805], [8.492, 6.78, 9.789], [4.956, 10.36, 6.618], [10.53, 10.954, 10.296], [0.866, 3.439, 8.853], [8.368, 0.921, 9.843], [10.735, 4.624, 3.866], [5.367, 7.565, 5.179], [4.336, 1.274, 6.143], [0.522, 8.642, 6.874], [4.714, 6.938, 2.742], [0.759, 6.116, 9.394], [11.407, 6.318, 5.846], [0.061, 9.888, 0.834], [2.753, 7.735, 10.173], [9.688, 8.626, 11.236], [8.408, 10.228, 4.403], [2.803, 3.411, 10.658], [3.32, 1.92, 1.39], [10.187, 3.419, 1.635], [0.802, 6.885, 0.24], [10.218, 4.933, 8.703], [7.133, 1.758, 1.329], [5.513, 2.322, 8.275], [2.382, 5.939, 2.125], [1.645, 1.303, 4.112], [0.687, 8.088, 2.653], [10.014, 8.412, 5.227], [8.414, 5.461, 7.319], [4.916, 8.916, 11.422], [2.817, 8.465, 5.575], [7.239, 9.044, 10.266], [4.633, 4.439, 1.99], [3.638, 3.671, 6.808], [10.49, 3.915, 6.304], [5.88, 2.604, 3.467], [1.397, 10.678, 5.502], [9.279, 5.858, 2.096], [6.212, 11.23, 11.387], [2.762, 8.32, 1.112], [10.861, 10.18, 3.405], [10.009, 7.536, 7.743], [1.676, 1.342, 10.619]], "Si": [[5.001, 3.93, 3.493], [1.597, 7.284, 1.602], [8.269, 7.981, 10.904], [0.066, 4.664, 9.536], [0.431, 9.715, 2.4], [8.35, 7.171, 2.172], [4.28, 9.584, 7.854], [2.071, 2.481, 9.481], [9.627, 9.299, 3.936], [11.418, 4.798, 5.321], [11.121, 3.003, 0.423], [2.079, 11.405, 4.19], [3.997, 7.461, 6.052], [9.203, 6.349, 8.431], [2.359, 2.285, 0.212], [7.371, 2.337, 2.848], [3.991, 5.897, 1.737], [7.415, 11.328, 3.799], [10.969, 9.592, 11.014], [9.315, 4.064, 7.376], [1.168, 7.385, 10.335], [5.799, 6.684, 3.909], [2.948, 4.439, 5.602], [5.872, 9.878, 10.556], [7.24, 0.152, 0.937], [4.771, 11.49, 5.477], [9.6, 4.417, 2.724], [3.717, 7.885, 11.478], [10.902, 7.752, 6.385], [1.841, 9.461, 6.436], [4.199, 2.253, 7.424], [9.516, 0.514, 10.826]]}}, "run_times": ["melt and quench on the learned potential PET-MAD-S 1.6, 6 runs (99 to 102 atoms): 3,268 to 7,168 s each on 4 vCPUs (AMD EPYC, Intel Xeon).", "r²SCAN+rVV10 relaxation in VASP, 6 runs (99 to 102 atoms): 235 to 478 s each on 16 vCPUs (AMD EPYC, Intel Xeon).", "r²SCAN response to a field in VASP, 4 runs (99 to 102 atoms): 782 to 1,574 s each on 16 vCPUs (AMD EPYC, Intel Xeon).", "r²SCAN+rVV10 force constants in VASP, 4 runs (99 to 102 atoms): 446 to 664 s each on 16 vCPUs (AMD EPYC, Intel Xeon).", "r²SCAN+rVV10 elastic constants in VASP, 6 runs (99 to 102 atoms): 618 to 1,216 s each on 16 vCPUs (AMD EPYC, Intel Xeon).", "HSE06 levels in VASP, 4 runs (99 to 102 atoms): 133 to 177 s each on 16 vCPUs (AMD EPYC, Intel Xeon).", "r²SCAN optical spectrum in VASP, 4 runs (99 to 102 atoms): 366 to 615 s each on 16 vCPUs (AMD EPYC, Intel Xeon).", "r²SCAN response to a field in VASP (again, by damped steps, as the Born charges had missed their sum rule), 2 runs (99 to 102 atoms): 1,035 to 1,550 s each on 16 vCPUs (Intel Xeon)."]}